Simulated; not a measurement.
{"material": "amorphous SiO₂/largely crystalline HfO₂ with an oxide layer of 75% Sn and 25% Ge", "family": "dipole layers between amorphous silica and largely crystalline hafnia", "design": {"dopant": "Sn", "codopant": "Ge", "share": 25}, "added_cations_1e14_per_cm2": {"Ge": 1.81, "Sn": 5.44}, "method": "Learned potentials made this structure. NEP89 quenched the two films, and PET-MAD relaxed them, and then, with every mass set to 25 u, melted the middle of the stack at 5000 K, held it at 3200 K for 4.5 ps, cooled it to 1400 K in 9 ps and then to 100 K, and relaxed it. r²SCAN at 500 eV (PAW, Γ point, dipole correction) then relaxed it for up to 12 steps, towards 0.12 eV/Å. Atoms tagged 0 stayed where the potentials put them, and those tagged 2 moved as one body. The undoped stacks' and crystalline oxides' values were calculated beforehand in the DFT code, with the same PAW files. A threshold shift is the vacuum step of a blank, which is the same stack with a layer of HfO₂, less this stack's.", "check_against_measurements": "This method missed its check: for six elements, differences between mean shifts were 0.32 V off, where 0.25 was allowed and predicting no change gives 0.44. That supports a large change's direction, and not its size. The other quantities are unchecked. No measured shift was compared for Ge. No measured shift was compared for Sn.", "limits": "There is no silicon channel, gate metal or fixed charge, and the layer was put at the interface by hand. The potentials have no explicit long-range electrostatics. PET-MAD's energies favour large dipoles more than r²SCAN's do, so it probably exaggerates differences between layers. The slab's free faces can set its gap. The melt's height is fixed by an assumed volume for each oxide, which the added thickness mostly repeats.", "note": "This is one small glass. Its step scatters from glass to glass by 0.6 to 1.2 V, depending on the layer, so only the mean of many is a prediction. A state's shares are as the DFT code divides it among the atoms, and another division would give other shares.", "zero_of_the_shifts": "The blank only adds HfO₂ to HfO₂, which should shift nothing, yet its vacuum step lies 0.26 ± 0.05 V from that of the stack with no layer, for an unknown cause. So the zero of these shifts is unsure by about that much, and those from the blank were mostly more negative than the measured ones.", "threshold_shift_of_all_cells_V": {"mean": 0.03, "standard_error": 0.074, "cells": 123, "mean_from_the_stack_with_no_layer": 0.295}, "r2SCAN": {"vacuum_step_hafnia_less_silica_eV": -0.511, "slab_gap_eV": 2.658, "highest_filled_state_shares": {"O": 0.96, "Si": 0.0, "Hf": 0.04, "Sn": 0.0, "Ge": 0.0}, "lowest_empty_state_shares": {"O": 0.59, "Si": 0.03, "Hf": 0.04, "Sn": 0.31, "Ge": 0.03}, "threshold_shift_V": -1.492, "largest_force_left_eV_per_angstrom": 0.064, "dopants": {"Ge": {"effective_coordination_number": 4.1, "oxygen_bond_angstrom": 1.779, "share_of_its_oxygens_on_Si": 0.38, "share_of_its_oxygens_on_Hf": 0.38}, "Sn": {"effective_coordination_number": 4.84, "oxygen_bond_angstrom": 2.02, "share_of_its_oxygens_on_Si": 0.35, "share_of_its_oxygens_on_Hf": 0.48}}, "Si_O_Si_bridges": 42, "oxygens_on_one_Si": 12, "O_O_bonds": 0}, "structure_from_the_learned_potentials": {"cell_angstrom": [10.5, 10.5, 30.0], "elements": "O O Si O Si Si Si O O O O Si O O O O O O O Si O Si O Si O Si Si O O Si O Si O O O O O Si O O Si O Si Si O O Si O O O O Si Si O O O Si O Si O O O O O O O O Si O Si Si O Hf O O Hf O Hf O O Hf O Hf O O O O O Hf Hf O O Hf O O O O Hf O O Hf O O O O O O O Hf Hf O O O O Hf O Hf O Hf Hf O O Hf Hf Hf O O Hf O O Hf O Hf O O O O Hf O Hf O O O O O O O Sn Sn O Sn O O Sn O O O O O O O O O Ge Sn Sn Ge O", "tags": "011100011011011010010101011011011011110001000101111110110001100010011101221111111222212112211211212112111122122121222221122211212222211122112121111111111111111111111111", "positions_angstrom": [[1.367, 3.552, 9.267], [2.916, 5.197, 10.944], [6.882, 4.875, 9.781], [4.688, 3.958, 12.377], [2.68, 0.043, 7.472], [1.785, 3.06, 7.771], [7.221, 2.867, 6.156], [4.816, 9.011, 13.231], [8.89, 7.98, 10.408], [1.906, 1.447, 7.704], [6.609, 8.452, 11.484], [3.319, 8.872, 12.516], [5.672, 4.278, 8.859], [0.245, 8.347, 12.144], [4.782, 6.634, 12.619], [3.459, 10.0, 8.818], [4.929, 1.743, 13.873], [0.466, 3.497, 6.846], [2.461, 7.602, 8.798], [1.931, 1.43, 16.214], [6.526, 1.433, 5.755], [0.844, 7.9, 13.587], [8.234, 2.994, 7.508], [7.82, 9.182, 10.672], [9.153, 5.465, 6.778], [4.475, 5.362, 11.607], [9.527, 1.084, 11.685], [6.089, 9.77, 6.989], [8.522, 10.332, 11.565], [5.93, 7.797, 12.812], [8.081, 5.749, 9.097], [10.499, 7.95, 10.62], [0.067, 4.263, 11.299], [5.876, 3.805, 6.369], [1.402, 1.327, 14.686], [0.695, 6.452, 10.349], [5.829, 5.668, 10.735], [1.326, 4.874, 10.42], [10.291, 7.312, 8.091], [7.688, 7.738, 7.566], [4.943, 3.433, 7.68], [0.485, 0.695, 12.257], [8.811, 6.591, 7.899], [9.366, 3.856, 6.626], [3.839, 0.305, 6.324], [3.609, 8.548, 10.966], [5.399, 0.698, 6.721], [2.592, 2.423, 12.705], [8.341, 5.154, 14.956], [6.785, 3.163, 15.792], [2.439, 7.763, 13.259], [7.252, 4.722, 16.091], [9.246, 3.306, 11.14], [5.242, 8.067, 8.779], [7.811, 3.897, 10.685], [3.577, 1.258, 16.198], [3.756, 8.474, 9.35], [8.5, 3.417, 5.236], [6.584, 8.789, 8.156], [6.914, 10.312, 14.58], [7.0, 2.381, 19.136], [1.533, 9.385, 7.176], [3.312, 3.668, 7.469], [7.314, 9.8, 9.205], [6.967, 7.543, 13.994], [0.505, 9.265, 9.568], [5.182, 1.82, 7.911], [1.756, 1.088, 13.14], [9.64, 1.94, 10.281], [3.941, 2.996, 13.431], [1.046, 8.33, 8.354], [2.816, 10.357, 12.925], [8.363, 9.588, 23.229], [4.865, 0.524, 24.756], [4.919, 3.872, 17.837], [2.968, 8.408, 20.349], [6.141, 5.958, 19.208], [4.817, 6.018, 17.774], [8.581, 9.67, 20.959], [1.406, 7.702, 17.051], [10.208, 3.175, 20.632], [10.111, 5.456, 22.948], [1.359, 4.337, 23.233], [3.113, 0.2, 22.945], [3.112, 5.447, 22.938], [7.929, 4.747, 17.545], [10.113, 0.205, 22.937], [10.333, 4.448, 18.901], [8.239, 5.493, 19.344], [6.613, 6.923, 24.33], [1.361, 0.522, 24.758], [9.48, 6.895, 18.569], [4.984, 9.642, 17.941], [1.359, 2.964, 24.707], [4.851, 4.387, 21.082], [8.227, 0.29, 18.784], [4.858, 2.966, 24.711], [5.938, 7.645, 20.765], [3.111, 2.922, 22.751], [6.908, 8.521, 17.353], [3.046, 1.103, 20.778], [8.36, 5.776, 24.764], [1.6, 2.855, 16.908], [1.68, 6.866, 20.074], [10.288, 9.324, 18.719], [4.143, 6.753, 20.849], [10.112, 8.179, 22.75], [6.612, 8.177, 22.747], [8.353, 8.657, 18.97], [10.113, 6.926, 24.336], [4.862, 5.774, 24.752], [7.87, 7.237, 20.389], [10.113, 2.929, 22.75], [8.873, 1.623, 21.002], [3.113, 6.921, 24.326], [3.112, 8.173, 22.742], [10.114, 1.672, 24.331], [6.614, 0.204, 22.939], [6.613, 1.67, 24.335], [2.984, 5.089, 20.456], [4.248, 7.872, 18.55], [8.364, 0.522, 24.757], [1.362, 9.587, 23.228], [3.113, 1.67, 24.335], [10.27, 0.245, 20.183], [3.212, 2.869, 19.792], [8.362, 8.218, 24.703], [0.936, 6.296, 18.251], [4.862, 8.215, 24.7], [8.364, 2.964, 24.705], [4.862, 4.333, 23.232], [6.613, 5.452, 22.941], [8.363, 4.339, 23.235], [1.293, 4.368, 21.17], [8.562, 4.385, 20.977], [9.253, 7.591, 15.972], [1.365, 8.216, 24.701], [4.864, 9.587, 23.229], [4.666, 9.242, 21.241], [7.161, 0.766, 20.514], [1.364, 5.775, 24.759], [1.537, 9.705, 21.032], [6.607, 2.925, 22.754], [3.436, 10.295, 19.208], [8.914, 10.167, 16.301], [1.361, 0.228, 17.067], [1.126, 1.622, 20.967], [5.238, 3.071, 19.677], [7.639, 8.721, 15.487], [0.243, 5.095, 16.555], [4.878, 2.789, 16.18], [9.286, 2.594, 16.457], [0.282, 6.425, 13.991], [0.225, 9.221, 16.592], [4.465, 9.166, 16.086], [5.168, 1.366, 20.79], [5.928, 0.936, 16.97], [6.387, 9.339, 19.594], [2.928, 5.415, 18.424], [0.568, 9.085, 14.614], [8.997, 2.411, 12.521], [10.304, 1.989, 18.891], [3.745, 3.761, 14.854], [9.807, 5.99, 15.372], [4.981, 10.485, 14.756], [7.908, 1.367, 17.117], [10.498, 3.249, 17.53], [5.925, 5.691, 16.144]]}, "structure_after_r2SCAN": {"cell_angstrom": [10.5, 10.5, 30.0], "elements": "O O Si O Si Si Si O O O O Si O O O O O O O Si O Si O Si O Si Si O O Si O Si O O O O O Si O O Si O Si Si O O Si O O O O Si Si O O O Si O Si O O O O O O O O Si O Si Si O Hf O O Hf O Hf O O Hf O Hf O O O O O Hf Hf O O Hf O O O O Hf O O Hf O O O O O O O Hf Hf O O O O Hf O Hf O Hf Hf O O Hf Hf Hf O O Hf O O Hf O Hf O O O O Hf O Hf O O O O O O O Sn Sn O Sn O O Sn O O O O O O O O O Ge Sn Sn Ge O", "tags": "011100011011011010010101011011011011110001000101111110110001100010011101221111111222212112211211212112111122122121222221122211212222211122112121111111111111111111111111", "positions_angstrom": [[1.367, 3.552, 9.267], [2.889, 5.192, 10.934], [6.871, 4.893, 9.788], [4.684, 3.906, 12.284], [2.68, 0.043, 7.472], [1.785, 3.06, 7.771], [7.221, 2.867, 6.156], [4.759, 8.957, 13.223], [8.866, 7.977, 10.386], [1.906, 1.447, 7.704], [6.577, 8.452, 11.475], [3.267, 8.817, 12.514], [5.672, 4.278, 8.859], [0.202, 8.331, 12.131], [4.74, 6.599, 12.604], [3.459, 10.0, 8.818], [4.907, 1.672, 13.786], [0.466, 3.497, 6.846], [2.461, 7.602, 8.798], [1.808, 1.379, 16.087], [6.526, 1.433, 5.755], [0.782, 7.848, 13.573], [8.234, 2.994, 7.508], [7.798, 9.175, 10.672], [9.153, 5.465, 6.778], [4.453, 5.34, 11.583], [9.514, 1.082, 11.617], [6.089, 9.77, 6.989], [8.504, 10.332, 11.546], [5.885, 7.771, 12.79], [8.081, 5.749, 9.097], [10.476, 7.943, 10.608], [0.044, 4.259, 11.281], [5.876, 3.805, 6.369], [1.258, 1.332, 14.562], [0.674, 6.446, 10.325], [5.796, 5.698, 10.705], [1.308, 4.872, 10.415], [10.291, 7.312, 8.091], [7.688, 7.738, 7.566], [4.943, 3.433, 7.68], [0.499, 0.672, 12.092], [8.811, 6.591, 7.899], [9.366, 3.856, 6.626], [3.839, 0.305, 6.324], [3.583, 8.537, 10.959], [5.399, 0.698, 6.721], [2.593, 2.362, 12.608], [8.246, 5.1, 14.883], [6.689, 3.106, 15.712], [2.378, 7.702, 13.233], [7.161, 4.658, 16.021], [9.217, 3.313, 11.139], [5.242, 8.067, 8.779], [7.782, 3.936, 10.73], [3.457, 1.225, 16.01], [3.756, 8.474, 9.35], [8.5, 3.417, 5.236], [6.584, 8.789, 8.156], [6.781, 10.253, 14.605], [6.916, 2.311, 19.091], [1.533, 9.385, 7.176], [3.312, 3.668, 7.469], [7.314, 9.8, 9.205], [6.93, 7.507, 13.957], [0.505, 9.265, 9.568], [5.182, 1.82, 7.911], [1.716, 1.061, 13.051], [9.563, 1.968, 10.228], [3.942, 2.931, 13.339], [1.046, 8.33, 8.354], [2.763, 10.299, 12.951], [8.254, 9.449, 23.178], [4.756, 0.384, 24.706], [4.806, 3.777, 17.774], [2.852, 8.285, 20.307], [6.022, 5.826, 19.154], [4.712, 5.931, 17.718], [8.481, 9.553, 20.906], [1.304, 7.636, 17.042], [10.104, 3.069, 20.581], [10.001, 5.317, 22.897], [1.249, 4.198, 23.182], [3.004, 0.061, 22.894], [3.002, 5.308, 22.888], [7.845, 4.68, 17.471], [10.004, 0.066, 22.886], [10.24, 4.343, 18.843], [8.128, 5.388, 19.293], [6.504, 6.784, 24.279], [1.252, 0.383, 24.707], [9.382, 6.801, 18.538], [4.879, 9.551, 17.943], [1.249, 2.825, 24.657], [4.752, 4.27, 21.038], [8.08, 0.188, 18.747], [4.749, 2.826, 24.66], [5.816, 7.529, 20.72], [3.001, 2.782, 22.7], [6.791, 8.414, 17.328], [2.946, 1.006, 20.75], [8.251, 5.636, 24.713], [1.491, 2.783, 16.827], [1.57, 6.744, 20.027], [10.185, 9.26, 18.665], [4.031, 6.634, 20.795], [10.002, 8.04, 22.7], [6.503, 8.038, 22.696], [8.252, 8.558, 18.94], [10.003, 6.787, 24.285], [4.753, 5.635, 24.702], [7.742, 7.12, 20.326], [10.004, 2.79, 22.699], [8.778, 1.51, 20.958], [3.004, 6.781, 24.275], [3.003, 8.034, 22.692], [10.004, 1.533, 24.28], [6.505, 0.065, 22.889], [6.504, 1.531, 24.284], [2.874, 4.968, 20.409], [4.161, 7.777, 18.526], [8.254, 0.383, 24.706], [1.253, 9.448, 23.178], [3.003, 1.531, 24.285], [10.184, 0.122, 20.18], [3.108, 2.768, 19.735], [8.252, 8.078, 24.652], [0.831, 6.195, 18.197], [4.752, 8.076, 24.65], [8.255, 2.825, 24.654], [4.752, 4.193, 23.182], [6.504, 5.313, 22.89], [8.253, 4.2, 23.184], [1.188, 4.248, 21.119], [8.462, 4.277, 20.916], [9.157, 7.527, 15.934], [1.255, 8.077, 24.651], [4.754, 9.447, 23.178], [4.548, 9.123, 21.189], [7.064, 0.676, 20.491], [1.255, 5.636, 24.708], [1.428, 9.585, 20.992], [6.498, 2.786, 22.703], [3.326, 10.196, 19.168], [8.806, 10.1, 16.279], [1.28, 0.164, 16.944], [1.03, 1.516, 20.916], [5.133, 2.975, 19.615], [7.535, 8.664, 15.485], [0.144, 5.029, 16.494], [4.793, 2.737, 16.106], [9.169, 2.502, 16.424], [0.194, 6.379, 13.951], [0.122, 9.148, 16.566], [4.348, 9.113, 16.072], [5.07, 1.264, 20.711], [5.787, 0.9, 16.957], [6.283, 9.231, 19.575], [2.834, 5.324, 18.371], [0.505, 9.026, 14.6], [9.022, 2.389, 12.5], [10.195, 1.872, 18.844], [3.721, 3.719, 14.744], [9.709, 5.93, 15.327], [4.851, 10.44, 14.746], [7.79, 1.303, 17.12], [10.397, 3.128, 17.494], [5.826, 5.617, 16.087]]}, "run_times": ["melt and quench of 2 cells with the learned potential PET-MAD, 64 runs (168 atoms): 3,478 to 8,667 s each on 4 vCPUs (AMD EPYC).", "r²SCAN relaxation, 128 runs (168 atoms): 98 to 833 s each on 16 vCPUs (AMD EPYC, Intel Xeon).", "HSE06 single point, 4 runs (168 atoms): 520 to 907 s each on 16 vCPUs (AMD EPYC, Intel Xeon)."]}